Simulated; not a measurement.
{"formula": "MgZrCoRh", "space_group": "F-43m", "property": "plasma frequency and Fermi velocity", "method": {"name": "r²SCAN", "program": "The DFT code and BoltzTraP2 26.3.1", "known_error": "In our tests on 28 metals, its plasma frequencies missed the measured ones by 13% in the median and were mostly too high, most of all in the magnets Fe and FeSn, at 1.7 and 2.6 times the measured."}, "notes": ["BoltzTraP2 interpolated the bands from 2520 irreducible k-points. The sums over the Fermi surface are at 300 K, without spin–orbit coupling, averaged over magnetic domains. The plasma frequency is Drude's, unscreened. All electrons are taken to have one mean free path λ, which isn't calculated. Correlations that make electrons heavier are left out.", "These are the figures of the magnetic order that is given, and can change much with that order.", "The remaining notes are on the crystal's structure and ground state.", "r²SCAN puts the magnetic metals Cr, Fe and Co too low in energy beside many of their compounds, so one that has been made can seem unstable, most of all where that element is among its competing phases.", "r²SCAN can give a metal moments that are too large, or that the real one lacks, and can choose the wrong order."], "caution": "The crystal's structure or ground state is in some doubt; see the notes after the results.", "structure": {"cell": {"a": 6.303}, "sites": [["Mg", "4a", 0, 0, 0], ["Zr", "4b", 0.5, 0.5, 0.5], ["Co", "4c", 0.25, 0.25, 0.25], ["Rh", "4d", 0.75, 0.75, 0.75]], "relaxed_in": "r²SCAN", "starting_structure": "a calculated one from the Alexandria database"}, "values": {"plasma_frequency_eV": 3.97, "rms_fermi_velocity_1e5_m_per_s": 4.87, "resistivity_times_mean_free_path_1e-16_ohm_m2": 16.3}, "ground_state": {"method": "r²SCAN", "program": "dft", "energy_above_hull_meV_per_atom": 62, "magnetic_order": "antiferromagnetic"}, "notes_on_the_results": {"notes": ["On their own k-mesh, these sums have 0.40 states per eV and atom at the Fermi level.", "The remaining notes are on the crystal's structure and ground state.", "In its magnetic order, a distortion strains the crystal by up to 0.6%, which is averaged out in the structure that is given."]}, "run_times": {"this_property": ["r²SCAN single point with band energies, 13 runs (8 atoms, 1,728 k-points, spin-polarised): from 31 s (bands at 630 k-points) to 2.5 min (bands at 495 k-points) on 16 vCPUs, summing to 14 min.", "BoltzTraP2, band interpolation and Boltzmann transport, 5 runs (8 atoms, 10 bands): from 7 s (72 irreducible k-points) to 62 s (2,520 irreducible k-points) on 4 vCPUs (AMD EPYC), summing to 98 s.", "Together these used 3.8 vCPU-hours."]}}